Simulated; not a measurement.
{"molecule": "W(CO)4(NH3)", "what": "The cross section and rate for the ionisation of amminetetracarbonyltungsten by electrons, with its polarisability, in the gas", "formula": "C4H3NO4W", "ligands": {"CO": "carbonyl", "NH3": "ammine"}, "about": "Each species is calculated as one molecule in vacuum, in its lowest form found. Molecules are chosen to fill series, and some have never been made.", "series": ["The ions of M(CO)4(NH3), in the gas", "The ions of W(CO)4L (L neutral), in the gas", "The ions of W(CO)ₙ(NH3), in the gas"], "method": {"structure": "The lowest form found of the neutral, a singlet, from starts that the learned potential OrbMol-v2 proposed. It was relaxed in ωB97X-D3(BJ), in PySCF.", "cross_section": "The binary-encounter-Bethe (BEB) model of Kim and Rudd (Phys. Rev. A 50, 3954), a formula with no fitted constant, on the binding and kinetic energies of Hartree–Fock orbitals from PySCF 2.15.1. Those are in def2-TZVP. The level with the largest share (100%) of the orbital that ωB97X-D3(BJ)'s ion lacks is moved to ωB97M-V's vertical ionisation energy, as is any that lies above that, and the others keep Hartree–Fock's energies, which are often too deep. The rates depend strongly on those levels, so they're rougher than the peak. It's the total over all the ions that a collision gives, but leaves out excitation followed by autoionisation. Orbitals of like energies are listed together. Atoms beyond Ne have that basis uncontracted, and SBKJC core potentials, after Huo and Kim (Chem. Phys. Lett. 319, 576). Ionisation from those cores is left out.", "on_G₀W₀'s_levels": "The same sum, on ωB97X-D3(BJ)'s orbitals in that basis, with their binding energies from PySCF's G₀W₀ (density-fitted, by analytic continuation), and with no level moved. Each estimates a band of the photoelectron spectrum, without spin–orbit coupling, though beyond about 20 eV a real band often breaks up into satellites. Levels that DFT puts deeper than 40 eV only keep DFT's energies, and are marked so. A level's make-up is Löwdin's, in the free atoms' orbitals.", "dipole_and_polarisability": "ωB97M-V without its VV10 term, in PySCF, with all electrons in x2c-TZVPPall and diffuse functions. The polarisability is the electronic part alone, from the dipole in small static fields."}, "checks_against_measurements": ["On 1 measured peak cross section of a transition metal's compound, BEB on Hartree–Fock's levels is off by 0.30 Å² (2.0%), but that is too few to judge. BEB on G₀W₀'s levels is off by 9.7%.", "The rates, and the cross sections away from the peak, aren't checked.", "On 23 measured first photoelectron bands of transition metals' compounds (mostly closed shells), G₀W₀ is off by a mean of 0.25 eV (2.6%) and at most 0.7 eV, which passes the limit of 5% that was set beforehand. Their deeper levels aren't checked.", "On 16 measured polarisabilities (of hydrides, halides, three metallocenes and OsO4), ωB97M-V is off by a mean of 0.31 Å³ (3.6%), which passes the limit of 6% that was set beforehand, as do its trends. It had no case like this one, so this counts as unchecked."], "vertical_ionisation_energy_eV": {"ωB97M-V": 7.29, "PBE0-D3(BJ)": 7.55, "r²SCAN-D4": 7.62, "B2GP-PLYP-D3(BJ)": 7.65}, "Hartree–Fock_orbitals_[binding_eV,kinetic_eV,electrons]": [[7.7, 40.1, 2, "moved to the ionisation energy"], [7.9, 40.3, 2], [8.1, 41.0, 2], [15.3, 48.2, 2], [15.3, 53.7, 2], [15.8, 52.8, 4], [16.3, 50.6, 6], [16.9, 50.8, 4], [17.1, 49.9, 6], [18.5, 51.7, 2], [20.1, 36.5, 4], [20.7, 66.4, 4], [21.4, 69.6, 2], [22.0, 58.5, 2], [34.1, 49.4, 2], [39.3, 76.5, 4], [40.5, 77.2, 4], [52.4, 48.8, 6], [92.3, 36.3, 2], [308.9, 436.2, 8], [425.9, 601.8, 2], [561.0, 794.4, 8]], "BEB_cross_section_Å²": {"8 eV": 0.187, "10 eV": 1.45, "12 eV": 2.62, "15 eV": 4.01, "20 eV": 7.0, "30 eV": 12.7, "50 eV": 17.8, "70 eV": 19.3, "100 eV": 19.3, "200 eV": 16.1, "500 eV": 9.81, "1000 eV": 6.05}, "its_peak": {"eV": 83, "Å²": 19.5}, "BEB_rate_coefficient_for_Maxwellian_electrons_m³_per_s": {"kT = 2 eV": {"value": 1.4e-15, "with_the_methods'_highest_and_lowest_ionisation_energies": [1.3e-15, 1.4e-15]}, "kT = 3 eV": {"value": 7.1e-15, "with_the_methods'_highest_and_lowest_ionisation_energies": [6.7e-15, 7.1e-15]}, "kT = 5 eV": {"value": 3.2e-14, "with_the_methods'_highest_and_lowest_ionisation_energies": [3.1e-14, 3.2e-14]}, "kT = 10 eV": {"value": 1.4e-13, "with_the_methods'_highest_and_lowest_ionisation_energies": [1.4e-13, 1.4e-13]}}, "on_G₀W₀'s_levels": {"G₀W₀_levels_[binding_eV,kinetic_eV,electrons,make-up]": [[7.3, 43.7, 2, "55% W 5d, 25% O 2p"], [7.5, 43.9, 4, "62% W 5d, 24% O 2p"], [13.2, 54.2, 2, "36% O 2p, 33% C 2s"], [13.4, 50.8, 2, "38% N 2p, 20% O 2p"], [13.8, 53.6, 2, "47% O 2p, 20% C 2p"], [14.1, 53.9, 4, "58% O 2p, 27% C 2p"], [14.4, 50.7, 4, "53% O 2p, 32% C 2p"], [14.7, 48.9, 2, "32% O 2p, 22% N 2p"], [15.1, 51.4, 8, "61% O 2p, 32% C 2p"], [15.7, 55.2, 2, "44% O 2p"], [17.6, 65.9, 4, "44% O 2p, 22% C 2s"], [18.3, 63.3, 2, "44% O 2p"], [18.6, 55.0, 2, "29% C 2s, 27% O 2p"], [18.8, 43.8, 2, "51% N 2p, 23% H 1s"], [18.9, 37.7, 2, "64% N 2p, 29% H 1s"], [30.1, 50.3, 2, "61% N 2s, 35% H 1s"], [32.9, 77.6, 4, "58% O 2s"], [33.9, 78.3, 4, "58% O 2s"], [47.3, 49.1, 6, "97% W 5p", "DFT's"], [82.8, 37.0, 2, "94% W 5s", "DFT's"], [282.2, 435.4, 8, "99% C 1s", "DFT's"], [394.6, 601.4, 2, "100% N 1s", "DFT's"], [524.3, 793.7, 8, "100% O 1s", "DFT's"]], "BEB_cross_section_Å²": {"8 eV": 0.35, "10 eV": 1.67, "12 eV": 2.85, "15 eV": 4.59, "20 eV": 8.99, "30 eV": 15.6, "50 eV": 21.2, "70 eV": 22.8, "100 eV": 22.6, "200 eV": 18.5, "500 eV": 11.2, "1000 eV": 6.89}, "its_peak": {"eV": 80, "Å²": 22.9}, "BEB_rate_coefficient_for_Maxwellian_electrons_m³_per_s": {"kT = 2 eV": 1.7e-15, "kT = 3 eV": 8.5e-15, "kT = 5 eV": 3.9e-14, "kT = 10 eV": 1.7e-13}, "agreement": "Its first level, at 7.29 eV, is 1% below ωB97M-V's vertical ionisation energy without its spin–orbit shift. Its peak is 17% above that on Hartree–Fock's levels, and its rate at kT = 3 eV is 18% above theirs."}, "in_ωB97M-V": {"dipole_moment_D": 8.67, "mean_polarisability_Å³": 18.7}, "atoms_in_ωB97X-D3(BJ)_Å": "W 0.000 0.000 0.000; C -1.349 0.925 -1.091; O -2.169 1.469 -1.698; C 0.751 1.845 0.454; O 1.173 2.904 0.591; C -0.745 -1.750 -0.746; O -1.154 -2.684 -1.275; C 1.137 0.048 -1.562; O 1.846 0.058 -2.480; N 0.938 -1.008 1.864; H 1.044 -0.412 2.679; H 1.876 -1.234 1.540; H 0.509 -1.878 2.161", "run_times": ["ωB97X-D3(BJ) relaxations of a neutral species, with its vibrations, and its single points in four functionals and with spin–orbit coupling, and its ions at that structure, its Hartree–Fock orbitals and its dipole in small fields, in PySCF (13 atoms): 1,418 s on 8 vCPUs (AMD EPYC).", "ωB97X-D3(BJ) single points of a neutral and its cation, with the neutral's Hartree–Fock orbitals and G0W0 levels, in PySCF (13 atoms): 159 s on 8 vCPUs (Intel Xeon)."]}